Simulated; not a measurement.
{"material": "Mg₀.₁₂₅Zn₀.₈₇₅O/Mg₀.₂₅Zn₀.₇₅O on ZnO(0001)", "family": "junctions of wurtzite nitrides and oxides", "design": {"substrate": "ZnO", "face": "0001", "first": "Mg0.125Zn0.875O", "second": "Mg0.25Zn0.75O"}, "junction": "Mg₀.₁₂₅Zn₀.₈₇₅O/Mg₀.₂₅Zn₀.₇₅O on ZnO(0001)", "substrate": "ZnO", "face": "0001", "method": "VASP. Each layer is strained to the substrate's lattice and relaxed in r²SCAN+rVV10. Its band edges are HSE06's, plus the shift that spin–orbit coupling gives the valence edge in r²SCAN. A superlattice of the two, relaxed in r²SCAN, lines them up. An alloy's conduction edge is the centre of its lowest unfolded valley.", "check_against_measurements": {"summary": "Against ten measured wurtzite junctions, all with GaN or ZnO as one side, changes in the barrier for holes were worse than predicting none. That comes from ScAlN on GaN, which missed a second-hand value (Jin et al., 2020, as quoted by Lonergan et al., 2026) by 0.79 eV. Our DFT code gives the same barrier within 0.01, and the cause is unchecked. Scandium was left out of these rules after that was seen. The other nine missed by 0.07 on average, where their measured barriers average only 0.11 and none is over 0.25, so they miss the bar too. Of four barriers for electrons, two came out at about half the measured value, and one at over twice it. Larger barriers are unchecked, and the gaps weren't scored.", "properties": {"barrier for electrons": {"bar": "missed, with only four measured junctions against the six needed, which were 0.18 eV off on barriers that average 0.33", "least_change_taken_as_resolved": "0.35 eV"}, "barrier for holes": {"bar": "missed, with an error in a change of 0.25 eV, or 0.09 without one junction with scandium, where predicting no change has 0.17 and the bar is half of that", "least_change_taken_as_resolved": "0.35 eV"}}, "failed": {"barrier for holes, counting one junction with scandium, which was then left out of the family": "an error in a change of 0.25 eV, against a bar of 0.09 and 0.17 for predicting no change"}}, "limits": "The atoms are at rest and the interfaces abrupt. Each layer is taken as coherent and uniform, whether or not it could be grown so. This method's gaps are mostly too small, by up to about 0.3 eV in cubic III–V compounds, 0.5 in cubic II–VI ones and 0.9 in ZnO, so it can close a narrow gap that is really open. On this polar face the layers' polarisation gives them fields. The barriers are the steps at the interfaces, without those. An alloy's small cell can split its top valence bands without any strain, which lifts its valence edge. The small cell also mixes the valleys, so the conduction edge can lie 0.3 eV above the cell's lowest level, and is then uncertain by about 0.1. The line-up is the mean over two cuts of the alloy's cell, of which the first is shown.", "definition": "A barrier is the step in energy that a carrier meets in passing from the first layer into the second, as the mean of the superlattice's two interfaces. For electrons it is the second layer's conduction edge less the first's, and for holes the first layer's valence edge less the second's.", "barriers_eV": {"HSE06": {"electrons": 0.179, "holes": 0.113}, "HSE06 with spin–orbit coupling": {"electrons": 0.179, "holes": 0.115}}, "alignment_as_calculated": "of type I, with both carriers in the first layer, though its smaller barrier is near enough to zero for the method's error to change the type", "fields_along_0001_in_the_superlattices_layers_MV_per_cm": [-0.6, 0.4], "first_layer": {"material": "Mg0.125Zn0.875O", "cell": "one special quasirandom structure of 32 atoms", "unstrained_a_by_Vegards_law_A": 3.229, "mean_strain_in_plane_percent": -0.03, "strain_along_growth_axis_percent": -0.15, "mean_tensile_stress_in_plane_GPa": -0.4, "mean_bond_lengths_A": {"Mg–O": 1.957, "Zn–O": 1.97}, "band_gap_eV": {"HSE06": 2.76, "HSE06 with spin–orbit coupling": 2.743}, "HSE06_valleys_above_conduction_edge_eV": {"Γ": [0.0], "U": [4.67, 4.68, 4.67], "M": [5.25, 5.26, 5.25], "K": [6.53]}, "r2SCAN_splitting_of_top_two_valence_bands_by_strain_and_the_cells_low_symmetry_eV": 0.035, "structure_before_relaxing": {"cell_A": [[6.456, 0.0, 0.0], [-3.228, 5.591, 0.0], [0.0, 0.0, 10.426]], "symbols": ["Mg", "O", "Zn", "O", "Zn", "O", "Zn", "O", "Zn", "O", "Mg", "O", "Zn", "O", "Zn", "O", "Zn", "O", "Zn", "O", "Zn", "O", "Zn", "O", "Zn", "O", "Zn", "O", "Zn", "O", "Zn", "O"], "positions_A": [[0.0, 1.864, 1.303], [0.0, 1.864, 3.258], [1.614, 0.932, 3.91], [1.614, 0.932, 0.652], [0.0, 1.864, 6.516], [0.0, 1.864, 8.471], [1.614, 0.932, 9.123], [1.614, 0.932, 5.865], [-1.614, 4.659, 1.303], [-1.614, 4.659, 3.258], [0.0, 3.727, 3.91], [0.0, 3.727, 0.652], [-1.614, 4.659, 6.516], [-1.614, 4.659, 8.471], [0.0, 3.727, 9.123], [0.0, 3.727, 5.865], [3.228, 1.864, 1.303], [3.228, 1.864, 3.258], [4.842, 0.932, 3.91], [4.842, 0.932, 0.652], [3.228, 1.864, 6.516], [3.228, 1.864, 8.471], [4.842, 0.932, 9.123], [4.842, 0.932, 5.865], [1.614, 4.659, 1.303], [1.614, 4.659, 3.258], [3.228, 3.727, 3.91], [3.228, 3.727, 0.652], [1.614, 4.659, 6.516], [1.614, 4.659, 8.471], [3.228, 3.727, 9.123], [3.228, 3.727, 5.865]]}, "structure_after_relaxing": {"cell_A": [[6.456, 0.0, 0.0], [-3.228, 5.591, 0.0], [0.0, 0.0, 10.408]], "symbols": ["Mg", "O", "Zn", "O", "Zn", "O", "Zn", "O", "Zn", "O", "Mg", "O", "Zn", "O", "Zn", "O", "Zn", "O", "Zn", "O", "Zn", "O", "Zn", "O", "Zn", "O", "Zn", "O", "Zn", "O", "Zn", "O"], "positions_A": [[-0.0, 1.861, 1.275], [-0.0, 1.883, 3.24], [1.596, 0.937, 3.889], [1.607, 0.936, 0.663], [0.0, 1.874, 6.509], [0.0, 1.863, 8.485], [1.621, 0.922, 9.097], [1.608, 0.932, 5.868], [-1.613, 4.667, 1.29], [-1.606, 4.661, 3.268], [-0.0, 3.73, 3.886], [-0.0, 3.721, 0.676], [-1.611, 4.656, 6.494], [-1.615, 4.652, 8.468], [-0.0, 3.733, 9.107], [0.0, 3.727, 5.85], [3.228, 1.85, 1.291], [3.228, 1.864, 3.27], [4.86, 0.937, 3.889], [4.849, 0.936, 0.663], [3.228, 1.862, 6.486], [3.228, 1.858, 8.463], [4.835, 0.922, 9.097], [4.848, 0.932, 5.868], [1.613, 4.667, 1.29], [1.606, 4.661, 3.268], [3.228, 3.739, 3.883], [3.228, 3.723, 0.666], [1.611, 4.656, 6.494], [1.615, 4.652, 8.468], [3.228, 3.718, 9.099], [3.228, 3.727, 5.864]]}}, "second_layer": {"material": "Mg0.25Zn0.75O", "cell": "one special quasirandom structure of 32 atoms", "unstrained_a_by_Vegards_law_A": 3.23, "mean_strain_in_plane_percent": -0.06, "strain_along_growth_axis_percent": -0.29, "mean_tensile_stress_in_plane_GPa": -0.7, "mean_bond_lengths_A": {"Mg–O": 1.957, "Zn–O": 1.971}, "band_gap_eV": {"HSE06": 3.053, "HSE06 with spin–orbit coupling": 3.037}, "HSE06_valleys_above_conduction_edge_eV": {"Γ": [0.0], "U": [4.53, 4.56, 4.56], "M": [5.15, 5.17, 5.17], "K": [6.22]}, "r2SCAN_splitting_of_top_two_valence_bands_by_strain_and_the_cells_low_symmetry_eV": 0.036, "structure_before_relaxing": {"cell_A": [[6.456, 0.0, 0.0], [-3.228, 5.591, 0.0], [0.0, 0.0, 10.424]], "symbols": ["Mg", "O", "Zn", "O", "Zn", "O", "Zn", "O", "Zn", "O", "Mg", "O", "Zn", "O", "Zn", "O", "Zn", "O", "Zn", "O", "Mg", "O", "Zn", "O", "Zn", "O", "Zn", "O", "Mg", "O", "Zn", "O"], "positions_A": [[0.0, 1.864, 1.303], [0.0, 1.864, 3.257], [1.614, 0.932, 3.909], [1.614, 0.932, 0.651], [0.0, 1.864, 6.515], [0.0, 1.864, 8.469], [1.614, 0.932, 9.121], [1.614, 0.932, 5.863], [-1.614, 4.659, 1.303], [-1.614, 4.659, 3.257], [0.0, 3.727, 3.909], [0.0, 3.727, 0.651], [-1.614, 4.659, 6.515], [-1.614, 4.659, 8.469], [0.0, 3.727, 9.121], [0.0, 3.727, 5.863], [3.228, 1.864, 1.303], [3.228, 1.864, 3.257], [4.842, 0.932, 3.909], [4.842, 0.932, 0.651], [3.228, 1.864, 6.515], [3.228, 1.864, 8.469], [4.842, 0.932, 9.121], [4.842, 0.932, 5.863], [1.614, 4.659, 1.303], [1.614, 4.659, 3.257], [3.228, 3.727, 3.909], [3.228, 3.727, 0.651], [1.614, 4.659, 6.515], [1.614, 4.659, 8.469], [3.228, 3.727, 9.121], [3.228, 3.727, 5.863]]}, "structure_after_relaxing": {"cell_A": [[6.456, 0.0, 0.0], [-3.228, 5.591, 0.0], [0.0, 0.0, 10.389]], "symbols": ["Mg", "O", "Zn", "O", "Zn", "O", "Zn", "O", "Zn", "O", "Mg", "O", "Zn", "O", "Zn", "O", "Zn", "O", "Zn", "O", "Mg", "O", "Zn", "O", "Zn", "O", "Zn", "O", "Mg", "O", "Zn", "O"], "positions_A": [[0.0, 1.861, 1.27], [0.0, 1.881, 3.233], [1.59, 0.932, 3.888], [1.609, 0.937, 0.662], [-0.012, 1.868, 6.485], [-0.001, 1.864, 8.47], [1.626, 0.927, 9.076], [1.613, 0.934, 5.867], [-1.611, 4.668, 1.282], [-1.606, 4.66, 3.261], [-0.003, 3.726, 3.876], [0.004, 3.722, 0.678], [-1.618, 4.647, 6.472], [-1.613, 4.651, 8.456], [0.01, 3.737, 9.089], [0.011, 3.732, 5.841], [3.227, 1.85, 1.296], [3.226, 1.862, 3.278], [4.864, 0.94, 3.889], [4.847, 0.936, 0.666], [3.23, 1.865, 6.461], [3.229, 1.86, 8.428], [4.83, 0.922, 9.082], [4.835, 0.928, 5.866], [1.615, 4.669, 1.293], [1.606, 4.661, 3.275], [3.234, 3.742, 3.883], [3.227, 3.722, 0.67], [1.617, 4.661, 6.468], [1.619, 4.655, 8.435], [3.225, 3.716, 9.085], [3.218, 3.721, 5.862]]}}, "superlattice_before_relaxing": {"cell_A": [[6.456, 0.0, 0.0], [-3.228, 5.591, 0.0], [0.0, 0.0, 31.196]], "symbols": ["Mg", "O", "Zn", "O", "Zn", "O", "Zn", "O", "Zn", "O", "Mg", "O", "Zn", "O", "Zn", "O", "Zn", "O", "Zn", "O", "Zn", "O", "Zn", "O", "Zn", "O", "Zn", "O", "Zn", "O", "Zn", "O", "Mg", "O", "Zn", "O", "Zn", "O", "Mg", "O", "Zn", "O", "Zn", "O", "Zn", "O", "Zn", "O", "Mg", "O", "Zn", "O", "Zn", "O", "Zn", "O", "Zn", "O", "Mg", "O", "Zn", "O", "Zn", "O", "Zn", "O", "Zn", "O", "Mg", "O", "Zn", "O", "Zn", "O", "Zn", "O", "Mg", "O", "Zn", "O", "Mg", "O", "Zn", "O", "Zn", "O", "Mg", "O", "Zn", "O", "Zn", "O", "Zn", "O", "Zn", "O"], "positions_A": [[-0.0, 1.861, 1.275], [-0.0, 1.883, 3.24], [1.596, 0.937, 3.889], [1.607, 0.936, 0.663], [0.0, 1.874, 6.509], [0.0, 1.863, 8.485], [1.621, 0.922, 9.097], [1.608, 0.932, 5.868], [-1.613, 4.667, 1.29], [-1.606, 4.661, 3.268], [-0.0, 3.73, 3.886], [-0.0, 3.721, 0.676], [-1.611, 4.656, 6.494], [-1.615, 4.652, 8.468], [-0.0, 3.733, 9.107], [0.0, 3.727, 5.85], [3.228, 1.85, 1.291], [3.228, 1.864, 3.27], [4.86, 0.937, 3.889], [4.849, 0.936, 0.663], [3.228, 1.862, 6.486], [3.228, 1.858, 8.463], [4.835, 0.922, 9.097], [4.848, 0.932, 5.868], [1.613, 4.667, 1.29], [1.606, 4.661, 3.268], [3.228, 3.739, 3.883], [3.228, 3.723, 0.666], [1.611, 4.656, 6.494], [1.615, 4.652, 8.468], [3.228, 3.718, 9.099], [3.228, 3.727, 5.864], [-0.0, 1.861, 11.683], [-0.0, 1.883, 13.648], [1.596, 0.937, 14.297], [1.607, 0.936, 11.071], [-1.613, 4.667, 11.698], [-1.606, 4.661, 13.676], [-0.0, 3.73, 14.294], [-0.0, 3.721, 11.084], [3.228, 1.85, 11.699], [3.228, 1.864, 13.679], [4.86, 0.937, 14.297], [4.849, 0.936, 11.071], [1.613, 4.667, 11.698], [1.606, 4.661, 13.676], [3.228, 3.739, 14.291], [3.228, 3.723, 11.075], [0.0, 1.861, 16.882], [0.0, 1.881, 18.845], [1.59, 0.932, 19.5], [1.609, 0.937, 16.274], [-0.012, 1.868, 22.097], [-0.001, 1.864, 24.082], [1.626, 0.927, 24.688], [1.613, 0.934, 21.479], [-1.611, 4.668, 16.894], [-1.606, 4.66, 18.873], [-0.003, 3.726, 19.488], [0.004, 3.722, 16.29], [-1.618, 4.647, 22.085], [-1.613, 4.651, 24.068], [0.01, 3.737, 24.701], [0.011, 3.732, 21.453], [3.227, 1.85, 16.908], [3.226, 1.862, 18.89], [4.864, 0.94, 19.501], [4.847, 0.936, 16.278], [3.23, 1.865, 22.073], [3.229, 1.86, 24.04], [4.83, 0.922, 24.694], [4.835, 0.928, 21.479], [1.615, 4.669, 16.906], [1.606, 4.661, 18.887], [3.234, 3.742, 19.495], [3.227, 3.722, 16.282], [1.617, 4.661, 22.08], [1.619, 4.655, 24.047], [3.225, 3.716, 24.697], [3.218, 3.721, 21.475], [0.0, 1.861, 27.271], [0.0, 1.881, 29.235], [1.59, 0.932, 29.89], [1.609, 0.937, 26.664], [-1.611, 4.668, 27.284], [-1.606, 4.66, 29.262], [-0.003, 3.726, 29.877], [0.004, 3.722, 26.679], [3.227, 1.85, 27.298], [3.226, 1.862, 29.279], [4.864, 0.94, 29.891], [4.847, 0.936, 26.667], [1.615, 4.669, 27.295], [1.606, 4.661, 29.276], [3.234, 3.742, 29.885], [3.227, 3.722, 26.672]]}, "superlattice_after_relaxing": {"cell_A": [[6.456, 0.0, 0.0], [-3.228, 5.591, 0.0], [0.0, 0.0, 31.196]], "symbols": ["Mg", "O", "Zn", "O", "Zn", "O", "Zn", "O", "Zn", "O", "Mg", "O", "Zn", "O", "Zn", "O", "Zn", "O", "Zn", "O", "Zn", "O", "Zn", "O", "Zn", "O", "Zn", "O", "Zn", "O", "Zn", "O", "Mg", "O", "Zn", "O", "Zn", "O", "Mg", "O", "Zn", "O", "Zn", "O", "Zn", "O", "Zn", "O", "Mg", "O", "Zn", "O", "Zn", "O", "Zn", "O", "Zn", "O", "Mg", "O", "Zn", "O", "Zn", "O", "Zn", "O", "Zn", "O", "Mg", "O", "Zn", "O", "Zn", "O", "Zn", "O", "Mg", "O", "Zn", "O", "Mg", "O", "Zn", "O", "Zn", "O", "Mg", "O", "Zn", "O", "Zn", "O", "Zn", "O", "Zn", "O"], "positions_A": [[0.0, 1.857, 1.288], [-0.001, 1.884, 3.246], [1.596, 0.933, 3.885], [1.601, 0.934, 0.662], [-0.003, 1.869, 6.51], [-0.004, 1.858, 8.49], [1.615, 0.916, 9.102], [1.605, 0.927, 5.868], [-1.603, 4.658, 1.284], [-1.603, 4.656, 3.266], [-0.002, 3.728, 3.888], [-0.0, 3.704, 0.651], [-1.614, 4.65, 6.493], [-1.618, 4.645, 8.472], [-0.004, 3.726, 9.119], [-0.003, 3.722, 5.849], [3.228, 1.85, 1.279], [3.226, 1.861, 3.262], [4.857, 0.933, 3.885], [4.855, 0.935, 0.662], [3.225, 1.857, 6.485], [3.224, 1.85, 8.466], [4.833, 0.916, 9.102], [4.845, 0.927, 5.868], [1.603, 4.658, 1.283], [1.599, 4.656, 3.265], [3.226, 3.737, 3.876], [3.228, 3.725, 0.662], [1.607, 4.65, 6.493], [1.61, 4.645, 8.473], [3.224, 3.711, 9.1], [3.225, 3.722, 5.861], [-0.004, 1.858, 11.704], [-0.004, 1.898, 13.67], [1.599, 0.943, 14.302], [1.598, 0.936, 11.082], [-1.617, 4.666, 11.705], [-1.608, 4.666, 13.687], [-0.003, 3.747, 14.308], [-0.004, 3.714, 11.099], [3.224, 1.851, 11.7], [3.225, 1.872, 13.68], [4.851, 0.943, 14.304], [4.85, 0.937, 11.081], [1.609, 4.666, 11.704], [1.601, 4.666, 13.685], [3.224, 3.744, 14.3], [3.224, 3.723, 11.079], [-0.003, 1.862, 16.901], [-0.002, 1.888, 18.856], [1.591, 0.936, 19.501], [1.599, 0.94, 16.28], [-0.006, 1.874, 22.09], [0.006, 1.865, 24.074], [1.631, 0.927, 24.683], [1.623, 0.94, 21.479], [-1.607, 4.664, 16.895], [-1.604, 4.662, 18.875], [-0.007, 3.73, 19.496], [-0.001, 3.711, 16.271], [-1.611, 4.651, 22.08], [-1.605, 4.652, 24.062], [0.017, 3.736, 24.697], [0.022, 3.74, 21.454], [3.224, 1.854, 16.905], [3.226, 1.866, 18.887], [4.862, 0.941, 19.503], [4.85, 0.939, 16.283], [3.237, 1.869, 22.071], [3.235, 1.859, 24.032], [4.838, 0.923, 24.687], [4.837, 0.929, 21.481], [1.602, 4.665, 16.907], [1.599, 4.661, 18.889], [3.232, 3.746, 19.494], [3.223, 3.728, 16.283], [1.627, 4.666, 22.082], [1.625, 4.656, 24.041], [3.232, 3.716, 24.687], [3.221, 3.723, 21.474], [0.005, 1.858, 27.28], [0.003, 1.893, 29.244], [1.604, 0.937, 29.88], [1.608, 0.938, 26.66], [-1.606, 4.666, 27.279], [-1.6, 4.661, 29.26], [0.004, 3.742, 29.883], [0.008, 3.714, 26.676], [3.232, 1.851, 27.281], [3.23, 1.868, 29.258], [4.857, 0.939, 29.881], [4.858, 0.938, 26.661], [1.619, 4.668, 27.283], [1.607, 4.663, 29.262], [3.232, 3.742, 29.876], [3.233, 3.724, 26.661]]}, "run_times": ["r²SCAN+rVV10 relaxation of a strained layer in VASP, 2 runs (32 atoms): 1,713 to 2,241 s each on 16 vCPUs (AMD EPYC, Intel Xeon).", "r²SCAN and HSE06 levels of a strained layer in VASP, 2 runs (32 atoms): 2,809 to 2,858 s each on 16 vCPUs (AMD EPYC, Intel Xeon).", "r²SCAN levels of a strained layer, without and with spin–orbit coupling, in VASP, 2 runs (32 atoms): 631 to 1,026 s each on 16 vCPUs (AMD EPYC).", "r²SCAN relaxation of the superlattice in VASP, 2 runs (96 atoms): 1,305 to 1,515 s each on 60 vCPUs (AMD EPYC, Intel Xeon)."]}